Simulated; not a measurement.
{"formula": "CaY2Pt3", "space_group": "P4/mmm", "property": "orbital make-up of the electronic states", "method": {"name": "r²SCAN, with Löwdin's projections of the states", "program": "our DFT code", "known_error": "In our tests on 61 crystals, our DFT code and VASP agreed within 0.05 eV on a centre and 1 point on a share nine times in ten, but another choice of orbitals often changes a share by 10 to 60% of itself, and typically moves a centre by 0.1 eV, or by 0.3 for an early metal's d and 0.7 for a metal's p."}, "notes": ["Our DFT code projects the states on free atoms' orbitals, made orthogonal by Löwdin's method, and our own script averages over energy, so counts and shares are approximate.", "A shell's centre is the mean energy of the middle 80% of its filled states, over all its element's atoms, and its marks are the means around their 10% and 90% points. Its count includes its share of the bonds, so a formally empty shell has one too.", "Energies are from the Fermi level, and states are counted down to −12 eV, or −17 for Y 4d. A shell may have gaps between its marks, so its centre is a mean and needn't be a level. Weight in a distant band can pull a mark far out, and the centre too.", "Densities of states are of both spins, and are converged to about 5%, except beside narrow peaks and in dips. Those at the Fermi level are averaged over about 0.1 eV, so beside a steep edge they take in its tail.", "The rest of the states lies in shells that aren't named, such as most elements' outer s, or in no orbital, as between the atoms. Most metals' empty p shells aren't projected on, so their neighbours' counts and shares take in part of that weight.", "The empty d shell of Ca is projected on for the shares, and not for the counts.", "The d shells of Ca and Y are wide enough to take in part of the neighbours' states, so their weight in the filled states and at the Fermi level can be too high.", "These states are calculated without spin–orbit coupling, which would split Pt 5d."], "values": {"filled_shells": {"Y 4d": {"electrons_per_atom": 2.1, "centre_eV": -3.17, "lower_mark_eV": -4.9, "upper_mark_eV": -0.5}, "Pt 5d": {"electrons_per_atom": 9.2, "centre_eV": -3.3, "lower_mark_eV": -4.3, "upper_mark_eV": -2.1}}, "states_at_the_fermi_level_per_eV_per_atom": 0.46, "mean_states_per_eV_per_atom_in_ranges_from_the_fermi_level": {"−1.5 to 0 eV": 0.34, "−0.3 to 0 eV": 0.43, "0 to 0.3 eV": 0.51, "0 to 1.5 eV": 0.59}, "shares_at_the_fermi_level_percent": {"Y 4d": 38, "Pt 5d": 18, "Ca 3d": 13, "the rest": 31}, "states_at_the_fermi_level_per_eV_per_atom_of_its_element": {"Ca 3d": 0.35, "Y 4d": 0.53, "Pt 5d": 0.17}}, "structure": {"cell": {"a": 3.477, "c": 10.513}, "sites": [["Ca", "1a", 0, 0, 0], ["Y", "2g", 0, 0, 0.3325], ["Pt", "1d", 0.5, 0.5, 0.5], ["Pt", "2h", 0.5, 0.5, 0.1813]], "relaxed_in": "r²SCAN", "starting_structure": "a calculated one from the Alexandria database"}, "ground_state": {"method": "r²SCAN", "program": "our DFT code", "energy_above_hull_meV_per_atom": 39, "magnetic_order": "none"}, "notes_on_the_results": {"notes": ["Within 1.5 eV of the Fermi level the density of states, per eV and atom and averaged over about 0.1 eV, is highest (0.89) at the upper end of that range. Within 1.5 eV of the Fermi level it is lowest (0.18) at −0.95 eV."]}, "run_times": {"this_property": ["Our DFT code, r²SCAN single point with density of states, 2 runs (6 atoms, 400 k-points, 2,527-point k-mesh for the density of states): 32 to 33 s each on 4 vCPUs (AMD EPYC).", "Of these, the runs added for the analysis of the shells (methods run: r²SCAN) used 2.1 vCPU-minutes.", "Of these, the runs added for the analysis of the Fermi level (methods run: r²SCAN) used 2.2 vCPU-minutes.", "A calculation may also rest on runs that weren't added for it."]}}